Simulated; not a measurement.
{"formula": "La2NiRh4P3", "space_group": "P-4m2", "property": "relaxed structure and formation energy", "method": {"name": "r²SCAN", "program": "dft", "known_error": "On magnetic metals in our tests, it missed measured formation enthalpies by 0.08 eV per atom and volumes by 2% on average. Its competing phases and elements may have used any of our builds. Put on one zero, their energies agreed within 0.13 meV per atom in nine of ten, but about one magnetic run in fifty ended in another state."}, "notes": ["A learned potential took the relaxation's first steps, and DFT finished it. No distortion of lower symmetry was looked for, except any that an order of spins or orbitals brings, so the crystal may be unstable against one.", "The hull is built from a list of measured and predicted phases of these elements, in the same method. Most of those were relaxed by a learned potential and then loosely by DFT, which in a few left the potential's cell as it was.", "In our tests the cohesive energies of 22 transition metals missed by 0.4 eV per atom on average, and a compound carries its elements' errors in proportion.", "The states at the Fermi level are averaged over about 0.1 eV.", "A label such as Rh1 counts that element's sites, in the structure's order.", "Our list of phases has no other structure of this formula, so none was compared.", "r²SCAN can give a metal moments that are too large, or that the real one lacks, and can choose the wrong order."], "caution": "Some of these results are doubtful; see the notes after them.", "values": {"formation_energy_eV_per_atom": -1.062, "energy_above_hull_meV_per_atom": 66, "cohesive_energy_eV_per_atom": 5.51, "band_gap_eV": 0.0, "states_at_fermi_level_per_eV_per_atom": 0.64, "unenhanced_sommerfeld_coefficient_mJ_per_K2_per_mol_of_atoms": 1.51, "density_g_per_cm3": 8.3, "volume_Å3_per_atom": 16.83, "magnetic_order": "ferromagnetic", "kind_of_order_is_decided_in_this_method": false, "net_moment_μB_per_formula_unit": 0.7, "dimensions_of_bonding": 3, "is_polar": false, "nearest_neighbours_Å": {"Rh–P": 2.35, "Ni–Rh": 2.4, "La–Ni": 3.14}, "neighbours": {"La": "2 Ni at 3.14 Å, 6 P (2 at 3.14 and 4 at 3.17 Å) and 9 Rh (4 at 3.15, 4 at 3.27 and 1 at 3.58 Å) [LaP₆ trigonal prism; 1 more P at 3.85 Å]", "Ni": "4 Rh at 2.40 Å, 4 P at 2.93 Å and 4 La at 3.14 Å", "Rh1 and Rh2": "4 P at 2.46 Å, 4 Rh at 2.93 Å and 4 La at 3.27 Å [RhP₄ tetrahedron, angles 107 to 115°]", "Rh3": "3 P (1 at 2.35 and 2 at 2.40 Å), 2 Ni at 2.40 Å and 5 La (4 at 3.15 and 1 at 3.58 Å)", "P1": "4 Rh at 2.40 Å, 4 Ni at 2.93 Å and 4 La at 3.14 Å", "P2": "5 Rh (1 at 2.35 and 4 at 2.46 Å) and 4 La at 3.17 Å"}, "lowest_mixture_of_other_formulas": [{"formula": "La7Rh17P12", "space_group": "C2/m", "share_of_atoms": 0.72, "formation_energy_eV_per_atom": -1.214, "structure_is_by_analogy": true}, {"formula": "LaRh2P", "space_group": "Cmcm", "share_of_atoms": 0.12, "formation_energy_eV_per_atom": -1.157, "structure_is_from": "OQMD"}, {"formula": "LaNiP", "space_group": "P6_3/mmc", "share_of_atoms": 0.09, "formation_energy_eV_per_atom": -1.277}, {"formula": "Ni", "share_of_atoms": 0.07}], "energy_above_that_mixture_meV_per_atom": 66}, "structure": {"cell": {"a": 4.15, "c": 9.771}, "sites": [["La", "2g", 0, 0.5, 0.2415], ["Ni", "1a", 0, 0, 0], ["Rh", "1c", 0.5, 0.5, 0.5], ["Rh", "1d", 0, 0, 0.5], ["Rh", "2g", 0, 0.5, 0.8756], ["P", "1b", 0.5, 0.5, 0], ["P", "2g", 0, 0.5, 0.6353]], "relaxed_in": "r²SCAN", "before_relaxation": {"source": "a calculated one from the Alexandria database", "space_group": "P-4m2", "cell": {"a": 4.169, "c": 9.837}, "sites": [["La", "2g", 0, 0.5, 0.2395], ["Ni", "1a", 0, 0, 0], ["Rh", "1c", 0.5, 0.5, 0.5], ["Rh", "1d", 0, 0, 0.5], ["Rh", "2g", 0, 0.5, 0.8727], ["P", "1b", 0.5, 0.5, 0], ["P", "2g", 0, 0.5, 0.6348]]}}, "notes_on_the_results": {"notes": ["Through its 6 P, La shares faces with 2 La, edges with 2 La, 2 Ni and 9 Rh, and corners with 8 La (La–P–La 124 to 135°), 4 Ni and 10 Rh. Through its 4 P, Ni shares edges with 4 La, 4 Ni and 4 Rh, and corners with 8 La, 4 Ni (Ni–P–Ni 180°) and 8 Rh. Through their 4 P, Rh1 and Rh2 each share edges with 4 La and 4 Rh, and corners with 8 La and 8 Rh (Rh–P–Rh 115 to 123°). Through its 3 P, Rh3 shares edges with 5 La and 2 Ni, and corners with 2 La, 4 Ni and 10 Rh (Rh–P–Rh 105 to 123°).", "The formation energy is relative to double hcp La, ferromagnetic fcc Ni, fcc Rh and black P (measured enthalpies usually start from red P or else from white P, which lies higher).", "The magnetic order is undecided, since the lowest states are too close to rank with confidence."]}, "run_times": {"relaxation_and_ground_state": ["The learned potential PET-OMat, first guess at the structure, which DFT may not use (10 atoms): 8 s on 4 vCPUs (AMD EPYC).", "r²SCAN single point, 3 runs (10 atoms): from 14 s (256 k-points, light settings) to 24 s (256 k-points, spin-polarised, light settings) on 4 vCPUs (AMD EPYC), summing to 55 s.", "r²SCAN single point, 8 runs (spin-polarised): from 18 s (20 atoms, 128 k-points, light settings) to 4.4 min (40 atoms, 216 k-points) on 16 vCPUs, summing to 8.1 min.", "r²SCAN relaxation, 2 runs (spin-polarised, 5 steps): 19 s (10 atoms, 256 k-points) and 3.1 min (40 atoms, 72 k-points) on 16 vCPUs (AMD EPYC).", "r²SCAN single point, 2 runs (20 atoms, 128 k-points, spin-polarised, light settings): 41 to 43 s each on 16 vCPUs (AMD EPYC).", "r²SCAN single point with band energies (10 atoms, 864 k-points, bands at 144 k-points, spin-polarised): 37 s on 16 vCPUs (AMD EPYC).", "Together these used 3.7 vCPU-hours."]}}